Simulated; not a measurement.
{"formula": "Ba2In2O5", "space_group": "Ima2", "property": "Seebeck coefficient against doping and temperature", "of": {"carriers": "electrons"}, "method": {"name": "Boltzmann equation at a constant relaxation time, on r²SCAN's bands with spin–orbit coupling", "program": "The DFT code and BoltzTraP2 26.3.1", "known_error": "In our only tests with gaps over 1 eV in r²SCAN, on three oxides and TiCoSb, whose gaps reach 2.2 eV, it fell short of all 14 measured coefficients, typically by a third. Our checks add no k-points between the lines that a note describes, so a value can occasionally be off by several times what they show, above all where many bands cross near an edge, as in a supercell."}, "notes": ["Each mass is that of one parabolic band with as many electrons and the same conductivity or Seebeck coefficient.", "The values without an axis are for grains of all orientations side by side.", "While one sign of carrier conducts, the coefficient depends on how the relaxation time changes with energy, and not on its length. The second set of values has scattering in proportion to the density of states, which in doped crystals missed measurements by more, nearly always falling short, and sometimes had the wrong sign.", "The highest power factor is sought among the dopings of 10¹⁷ to 10²¹ per cm³ that give the coefficient the carriers' own sign, and leave the Fermi level within 0.5 eV of the gap.", "Doping only moves the Fermi level in the static crystal's bands, which is crude at 10²¹ per cm³. Phonon drag and polarons are left out, and whether the crystal can be so doped or so heated isn't calculated.", "The remaining notes are on the crystal's structure and ground state.", "The gap of an oxide of Zn, Cd, In or tetravalent Sn in r²SCAN is often half the real one."], "caution": "Some of these results are doubtful; see the notes after them.", "structure": {"cell": {"a": 16.709, "b": 6.135, "c": 5.983}, "sites": [["Ba", "8c", 0.1089, 0.0152, 0], ["In", "4a", 0, 0, 0.4952], ["In", "4b", 0.25, 0.5632, 0.0263], ["O", "4b", 0.25, 0.6332, 0.3686], ["O", "8c", 0.008, 0.7459, 0.2488], ["O", "8c", 0.1371, 0.0537, 0.4741]], "relaxed_in": "r²SCAN", "starting_structure": "a calculated one from the Materials Project"}, "values": {"net_doping_per_cm3": [1e+18, 1e+19, 1e+20, 1e+21], "seebeck_coefficient_microvolt_per_K": {"300 K": [-331, -150, -41, null], "600 K": [-421, -230, -80, null], "900 K": [-476, -281, -114, null]}, "seebeck_coefficient_with_scattering_by_density_of_states_microvolt_per_K": {"300 K": [-285, -111, -21, null], "600 K": [-371, -182, -46, null], "900 K": [-423, -229, -70, null]}, "seebeck_coefficient_by_axis_microvolt_per_K": {"a": {"300 K": [-331, -150, -41, null], "600 K": [-422, -230, -80, null], "900 K": [-476, -281, -114, null]}, "b": {"300 K": [-331, -150, -41, null], "600 K": [-421, -230, -80, null], "900 K": [-476, -281, -114, null]}, "c": {"300 K": [-331, -150, -41, null], "600 K": [-421, -230, -80, null], "900 K": [-476, -281, -114, null]}}, "conductivity_over_relaxation_time_1e18_per_ohm_m_s": {"300 K": [0.097, 0.96, 8.4, null], "600 K": [0.093, 0.92, 8.3, null], "900 K": [0.089, 0.88, 8.1, null]}, "conductivity_over_relaxation_time_by_axis_1e18_per_ohm_m_s": {"a": {"300 K": [0.11, 1.0, 9.2, null], "600 K": [0.1, 1.0, 9.1, null], "900 K": [0.097, 0.96, 8.8, null]}, "b": {"300 K": [0.094, 0.93, 8.1, null], "600 K": [0.09, 0.89, 8.0, null], "900 K": [0.086, 0.85, 7.8, null]}, "c": {"300 K": [0.092, 0.9, 8.0, null], "600 K": [0.088, 0.87, 7.8, null], "900 K": [0.084, 0.83, 7.6, null]}}, "undoped_seebeck_coefficient_microvolt_per_K": {"900 K": -375}, "undoped_seebeck_coefficient_with_scattering_by_density_of_states_microvolt_per_K": {"900 K": -747}, "undoped_seebeck_coefficient_by_axis_microvolt_per_K": {"a": {"900 K": -894}, "b": {"900 K": -297}, "c": {"900 K": -90}}, "undoped_conductivity_over_relaxation_time_1e18_per_ohm_m_s": {"900 K": 0.00094}, "undoped_conductivity_over_relaxation_time_by_axis_1e18_per_ohm_m_s": {"a": {"900 K": 0.00075}, "b": {"900 K": 0.00097}, "c": {"900 K": 0.0011}}, "undoped_carriers_of_each_sign_per_cm3": {"900 K": 7800000000000000.0}, "fermi_level_above_the_conduction_band_bottom_eV": {"300 K": [-0.03, 0.05, 0.26, null], "600 K": [-0.12, 0.01, 0.25, null], "900 K": [-0.23, -0.05, 0.23, null]}, "conductivity_mass_in_electron_masses": {"300 K": [0.29, 0.29, 0.33, null], "600 K": [0.3, 0.31, 0.34, null], "900 K": [0.32, 0.32, 0.35, null]}, "seebeck_mass_in_electron_masses": {"300 K": [0.28, 0.28, 0.3, null], "600 K": [0.29, 0.29, 0.3, null], "900 K": [0.29, 0.29, 0.3, null]}, "highest_power_factor_over_relaxation_time_1e10_W_per_m_K2_s": {"300 K": 2.2, "600 K": 6.0, "900 K": 11}, "doping_at_that_power_factor_per_cm3": {"300 K": 1e+19, "600 K": 4e+19, "900 K": 7e+19}, "seebeck_coefficient_at_that_power_factor_microvolt_per_K": {"300 K": -132, "600 K": -132, "900 K": -135}, "gap_of_these_bands_eV": 1.4}, "ground_state": {"method": "r²SCAN", "program": "dft", "energy_above_hull_meV_per_atom": 1, "magnetic_order": "none"}, "notes_on_the_results": {"notes": ["The bands have a gap of 1.40 eV, against a gap of 1.40 eV without spin–orbit coupling.", "Within 0.3 eV of their bottom, the conduction bands have minima at Γ (one valley).", "The sums count the calculated bands' states within 1.2 eV of the band edges, with BoltzTraP2's limit on the Fermi function's argument (fd._FD_XMAX) set to 60. For the second set, our script finds the mean squared velocity at each energy in bins of 0.005 meV, on up to eight randomly shifted k-meshes.", "BoltzTraP2 interpolated the bands from 263 k-points that symmetry leaves distinct, and misses further points near the edges by about 1 meV. The crystal's lattice planes lie up to 8.4 Å apart, so each k-point near a band edge was put on a line of 16 across the zone, at right angles to those planes. As a check, the sums were repeated with lines of half as many, and with a Fourier series that is smoother from one line to the next, each time with other random shifts. That changes the given tables of Seebeck coefficients and conductivities by 1% or less, with a coefficient's size taken as at least 86 μV/K and at most 500.", "The undoped values hang on the gap, and the coefficient above all on the assumption that electrons and holes have the same relaxation time. At 900 K they hold only for a perfect crystal, since a real one's defects can outnumber so few carriers. At 300 and 600 K so few carriers cross the gap that they aren't given.", "A null Seebeck coefficient at one doping is where the Fermi level would lie over 0.5 eV beyond the gap, which wasn't calculated.", "The remaining notes are on the crystal's structure and ground state.", "Learned potentials relaxed some other structures of this formula and put them higher, and DFT didn't calculate them, so one may still be lower."]}, "run_times": {"this_property": ["r²SCAN+SOC single point with band energies, 4 runs (18 atoms, 32 k-points): from 2.0 min (bands at 31 k-points) to 8.3 min (bands at 119 k-points) on 16 vCPUs, summing to 15 min.", "BoltzTraP2, band interpolation and Boltzmann transport, 3 runs (18 atoms, 24 bands): from 30 s (189 irreducible k-points) to 32 s (263 irreducible k-points) on 4 vCPUs (AMD EPYC), summing to 92 s.", "BoltzTraP2, band interpolation and search for valleys (18 atoms, 24 bands, 150 irreducible k-points): 3 s on 4 vCPUs (AMD EPYC).", "Together these used 4.0 vCPU-hours."]}}